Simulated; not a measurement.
{"formula": "Cs5ReO6", "space_group": "C2/m", "property": "band gap", "method": {"name": "HSE06, without phonons or spin–orbit coupling, but for the values that name the coupling", "program": "dft", "known_error": "In our tests on 25 oxides of early transition metals to which it gave 2 to 4 eV, HSE06 missed the measured gap, mostly an edge of absorption, by 0.4 eV on average, and was usually too wide."}, "notes": ["HSE06's band edges were sought on its k-mesh, at points where the ground state's bands lie at or near their edges, and where its own levels pointed to a narrower gap. So a place that symmetry doesn't fix is usually taken from those bands, and is only rough.", "The change that spin–orbit coupling makes to the gap is from HSE06 made self-consistent with it.", "Coordinates of k are in the reciprocal axes of the conventional cell."], "values": {"band_gap_eV": 3.61, "gap_type": "indirect, but nearly direct", "valence_top_at": "near k = (0.16, 0, 0.26)", "conduction_bottom_at": "Γ", "least_direct_gap_eV": 3.64, "least_direct_gap_at": "Γ", "band_gap_with_spin_orbit_eV": 3.57, "gap_type_with_spin_orbit": "indirect", "least_direct_gap_with_spin_orbit_eV": 3.61}, "structure": {"cell": {"a": 6.94, "b": 12.063, "c": 6.686, "beta": 109.79}, "sites": [["Cs", "2a", 0, 0, 0], ["Cs", "4g", 0, 0.3375, 0], ["Cs", "4h", 0, 0.1675, 0.5], ["Re", "2d", 0, 0.5, 0.5], ["O", "4i", 0.3358, 0, 0.6783], ["O", "8j", 0.1696, 0.3891, 0.6737]], "relaxed_in": "r²SCAN", "starting_structure": "a calculated one, made by putting other elements into a structure from the Materials Project or the Crystallography Open Database and relaxing it with the learned potential PET-OMat"}, "ground_state": {"method": "r²SCAN", "program": "dft", "energy_above_hull_meV_per_atom": 0, "band_gap_eV": 2.71, "band_gap_with_spin_orbit_eV": 2.66, "magnetic_order": "none"}, "run_times": {"this_property": ["HSE06 single point with band energies, 2 runs (12 atoms): 9 s (20 k-points, bands at 1 k-point) and 24 s (36 k-points, bands at 4 k-points) on 16 vCPUs (Intel Xeon).", "HSE06+SOC single point with band energies (12 atoms, 20 k-points, bands at 1 k-point): 74 s on 16 vCPUs (Intel Xeon).", "Together these used 29 vCPU-minutes."]}}